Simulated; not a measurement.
{"film": "amorphous Ga–Zn oxide (Ga:Zn = 5:1)", "defect": "an oxygen vacancy", "method": "Plane-wave PAW DFT in VASP 6.6.1, with the potentials In_d, Ga_d_GW, Zn, O and H, at 450 eV, in a periodic amorphous cell of about 72 metal atoms, made self-consistent at the one k-point (¼, ¼, ¼). Each run begins with a rough one in PBEsol, which in a charged cell gives a BRMIX warning, as it starts from neutral atoms. Every run is a single point at a structure that r²SCAN relaxed in our DFT code, in a cell that a learned potential had quenched. A defect's structure is a minimum from a search about one site. It needn't be the lowest there, nor its charge the stable one. The cell has one defect for about 100 O, and a uniform background cancels any charge. Its O are matched to the perfect film's by the least movement, which also names any vacant site, and a distance from the defect is from the nearest of that site and its H. r²SCAN and LAK are meta-GGAs, and HSE06 is a screened hybrid. A shift is a core electron's binding energy, as XPS sees it, less its element's mean in the perfect cell. An initial-state shift has no hole, and is that of the depth of r²SCAN's 1s level, for the metals too. A shift with the hole comes from the cost in total energy of taking an electron from one atom's O 1s, In 3d, Ga 2p or Zn 2p shell and out of the cell, while the valence electrons relax, without spin, and the atoms and the other core electrons are held. That cost less the 1s level's depth is set against its mean over eight O, or two atoms of that metal, drawn at random from the perfect cell, and the difference is added to the initial-state shift. A defect's cell is aligned with the perfect one on the levels of the half of the atoms that lie furthest from the defect. The atoms described are any hydroxyl's O, the nearest metal to any H on metal and, where electrons are trapped, the nearby metal or pair of metals whose spheres gain most s electrons in r²SCAN. Beside an H, those must also match the metals that hold the electrons in our DFT code. If that leaves no O or no metal, the most changed one is added, which is that within 4 Å whose 1s level the defect moves most, up or down. In, Ga and Zn count as bonded to O within 2.65, 2.35 and 2.5 Å, and to H within 2.45, 2.2 and 2.25, and H to O within 1.3.", "film's_making": "The film is modelled by 8 cubic, periodic and stoichiometric cells of 174 atoms, with no surface and no hydrogen of their own. A learned potential cooled each from a melt, at 10 K/ps from 1,900 to 700 K, at no pressure. r²SCAN relaxed the cells to zero pressure, though a cube keeps a shear stress of about 1 GPa, and aged them: it put a vacancy (neutral, and +2) or a proton at each O, or a hydride beside each metal atom, relaxed, undid that and relaxed again, and kept any form that was over 0.04 eV lower with no O–O or metal–metal bond. A wider search can still find lower ones. A sputtered or ALD film isn't made so, and its structure may differ.", "known_errors": "An initial-state shift can have the wrong sign beside a defect: in our first 450 or so defects, r²SCAN's hole added 0.4 to 1.0 eV at a hydroxyl, and took 0.3 to 1.0 eV from a metal with trapped electrons, 0.2 ± 0.1 from a hydride's metal and 0.1 ± 0.2 from an O beside a vacancy. Beside a charged defect that was alone, with no free carriers, the shifts would be roughly 0.2 eV higher for each positive charge and lower for each negative one, which can be 100% of them, and that isn't added. The few drawn atoms leave the zero of the shifts with a hole unsure by about 0.04 eV, or 8% of a shift of 0.5 eV. In five defects' cells, a cutoff of 600 eV or four k-points moved r²SCAN's shifts by at most 0.01 eV, or 2% of their mean size. Between gases, such shifts were within about 5% of those of PySCF with all electrons, though each metal had only two or three gases. No larger cell was tried, and no second code has repeated a film.", "lab_check": "Against hydroxyls' measured O 1s shifts in eight crystalline hydroxides and oxyhydroxides, r²SCAN's were 14% (0.16 eV) off on average, mostly too small, which passes our bar of 25%. LAK's and HSE06's were 12% off. In amorphous InGaZnO₄, ZnGa₂O₄ and ZnAl₂O₄, seven separations of O 1s from a metal's line, less the same in that metal's own oxide, were 92% (0.23 eV) off in r²SCAN, which misses that bar, though the sources themselves scatter by 0.1 to 0.3 eV. The shifts of metal–metal bonds in GaSe and InSe had the right sign and were 33% too small, but are too few for a test. No shift at a vacancy or a hydride was checked.", "series": "XPS shifts: oxygen vacancies in amorphous Ga–Zn oxide (Ga:Zn = 5:1)", "cell": {"name": "cell 8, site 132", "atoms_with_no_defect": "Ga60 Zn12 O102", "side_Å": 12.8, "film's_density_g/cm³": 5.2}, "charge": "0", "metals_about_the_vacant_site_in_the_perfect_film": "Ga3", "atoms_within_4_Å_of_the_defect_or_described_below,_by_their_numbers_in_this_cell,_xyz_in_Å": "the vacant site: 0.00 0.00 0.00; Ga 59: -0.50 -0.79 1.22; Ga 39: -1.05 0.84 -0.80; O 164: 1.44 -0.52 1.40; Ga 50: 2.05 -0.78 -0.26; O 77: -0.27 -2.64 0.78; O 130: -0.42 2.59 -0.96; O 104: 1.40 -1.95 -1.58; O 144: -2.21 -0.47 1.98; O 74: -1.42 0.47 -2.63; O 135: -2.86 1.08 -0.28; O 166: 2.63 0.38 -1.62; Ga 49: -0.02 -2.97 -1.00; Zn 70: 2.36 0.71 2.55; Ga 11: 0.59 3.51 0.23; O 134: -1.52 -2.61 -2.02; O 87: 0.66 1.30 3.42; O 146: -0.44 -1.21 3.51; Ga 19: -3.52 0.70 1.41; Ga 58: 2.32 -0.94 -2.97; O 155: 2.25 3.13 0.99", "atoms": [{"line": "O 1s of atom 146", "is": "the most changed O within 4 Å", "neighbours_(and_how_many_O_each_metal_has)": "Ga at 1.87 Å (5 O), Ga at 1.95 Å (6 O), Ga at 1.98 Å (5 O), Ga at 2.34 Å (4 O)", "from_the_defect_Å": 3.74, "in_the_perfect_film": "Ga at 1.89 Å (5 O), Ga at 1.96 Å (6 O), Ga at 1.98 Å (5 O), Ga at 2.04 Å (5 O)", "moved_from_there_Å": 0.07, "initial-state_shift_in_r²SCAN_eV": -0.05, "of_which_the_change_from_the_perfect_film_eV": -0.49, "shift_with_the_hole_eV": {"r²SCAN": -0.19, "LAK": -0.22, "HSE06": -0.2}}, {"line": "Ga 2p of atom 39", "is": "a metal with a share of the trapped electrons", "neighbours": "O at 1.87, 1.90 and 1.91 Å; nearest metal Ga at 2.65 Å", "from_the_defect_Å": 1.56, "in_the_perfect_film": "O at 1.81, 1.84, 1.85 and 1.86 Å; nearest metal Ga at 3.09 Å", "moved_from_there_Å": 0.32, "s_electrons_gained_in_r²SCAN": 0.1, "initial-state_shift_in_r²SCAN_eV": -0.54, "of_which_the_change_from_the_perfect_film_eV": -0.1, "shift_with_the_hole_eV": {"r²SCAN": -1.03, "LAK": -1.02, "HSE06": -1.06}}, {"line": "Ga 2p of atom 59", "is": "a metal with a share of the trapped electrons", "neighbours": "O at 1.90, 1.91, 1.97 and 2.34 Å; nearest metal Ga at 2.65 Å", "from_the_defect_Å": 1.53, "in_the_perfect_film": "O at 1.89, 1.90, 1.92, 1.98 and 2.01 Å; nearest metal Ga at 2.86 Å", "moved_from_there_Å": 0.47, "s_electrons_gained_in_r²SCAN": 0.08, "initial-state_shift_in_r²SCAN_eV": 0.17, "of_which_the_change_from_the_perfect_film_eV": 0.12, "shift_with_the_hole_eV": {"r²SCAN": -0.3, "LAK": -0.26, "HSE06": -0.3}}], "other_atoms_within_4_Å": {"columns": "the atom (and its neighbours), its distance from the defect in Å, its initial-state shift in r²SCAN, and the change in that from the perfect film, in eV", "rows": ["O 164 (Ga2Zn, was Ga2Zn2) 2.08 0.33 0.13", "Ga 50 (4 O, was 5 O) 2.21 0.27 0.22", "O 77 (Ga2Zn) 2.76 -0.05 0.05", "O 130 (Ga2Zn) 2.80 -0.72 -0.21", "O 104 (Ga3) 2.87 0.58 0.36", "O 144 (Ga3) 3.00 -0.10 -0.09", "O 74 (Ga3) 3.03 -0.39 -0.28", "O 135 (Ga3) 3.07 -0.52 -0.35", "O 166 (Ga3) 3.11 0.12 0.20", "Ga 49 (4 O) 3.14 0.10 0.07", "Zn 70 (4 O) 3.55 0.28 -0.12", "Ga 11 (4 O) 3.57 -0.42 -0.10", "O 134 (Ga3Zn) 3.63 0.49 0.06", "O 87 (Ga2Zn) 3.71 -0.43 -0.17", "Ga 19 (5 O) 3.85 -0.37 -0.14", "Ga 58 (5 O) 3.88 0.40 0.08", "O 155 (Ga2Zn) 3.98 0.25 0.00"]}, "initial-state_shifts_in_r²SCAN_of_the_cell's_101_O": {"mean_change_from_the_perfect_film_of_the_12_within_4_Å_eV": -0.07, "greatest_eV": {"here": 0.94, "at_the_same_sites_in_the_perfect_film": 0.89}, "number_over_+0.8_eV": {"here": 2, "at_the_same_sites_in_the_perfect_film": 2}}, "mean_seconds_for_one_hole_on_16_vCPUs,_with_the_last_two_starting_from_r²SCAN's_orbitals": {"the start in PBEsol": 300, "r²SCAN": 347, "LAK": 371, "HSE06": 3222}, "run_times": ["r²SCAN ground state, with core levels and field gradients, in VASP, 2 runs (173 to 174 atoms): 658 to 838 s each on 16 vCPUs (Intel Xeon).", "single points with a core hole in r²SCAN, then LAK, then HSE06, in VASP, 3 runs (173 atoms): 3,738 to 4,554 s each on 16 vCPUs (AMD EPYC, Intel Xeon).", "LAK ground state, with core levels and field gradients, in VASP (173 atoms): 722 s on 16 vCPUs (AMD EPYC).", "HSE06 ground state, with core levels and field gradients, in VASP (173 atoms): 2,958 s on 16 vCPUs (Intel Xeon)."]}